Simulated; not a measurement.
{"formula": "MnCr2S4", "space_group": "Fd-3m", "property": "relaxed structure and formation energy", "method": {"name": "r²SCAN", "program": "dft", "known_error": "On compounds other than oxides and halides in our tests, it missed measured formation enthalpies by 0.06 eV per atom and volumes by 1.6% on average. Its competing phases and elements may have used any of our builds. Put on one zero, their energies agreed within 0.13 meV per atom in nine of ten, but about one magnetic run in fifty ended in another state."}, "notes": ["A learned potential took the relaxation's first steps, and DFT finished it. No distortion of lower symmetry was looked for, except any that an order of spins or orbitals brings, so the crystal may be unstable against one.", "The hull is built from a list of measured and predicted phases of these elements, in the same method. Most of those were relaxed by a learned potential and then loosely by DFT, which in a few left the potential's cell as it was.", "In our tests the cohesive energies of 22 transition metals missed by 0.4 eV per atom on average, and a compound carries its elements' errors in proportion.", "r²SCAN can choose the wrong magnetic order, or give one to a crystal that really has none."], "caution": "Some of these results are doubtful; see the notes after them.", "values": {"formation_energy_eV_per_atom": -1.108, "energy_above_hull_meV_per_atom": 0, "cohesive_energy_eV_per_atom": 4.25, "band_gap_eV": 1.45, "gap_is_direct": false, "least_direct_gap_eV": 1.48, "density_g_per_cm3": 3.7, "volume_Å3_per_atom": 18.42, "magnetic_order": "ferrimagnetic", "kind_of_order_is_decided_in_this_method": true, "net_moment_μB_per_formula_unit": 6.0, "dimensions_of_bonding": 3, "is_polar": false, "nearest_neighbours_Å": {"Mn–S": 2.38, "Cr–S": 2.42}, "neighbours": {"Mn": "4 S at 2.38 Å [MnS₄ tetrahedron]", "Cr": "6 S at 2.42 Å [CrS₆ octahedron, angles 85 to 95°]", "S": "1 Mn at 2.38 Å and 3 Cr at 2.42 Å"}, "shortest_distances_of_other_pairs_Å": {"Cr–Cr": 3.57}, "lowest_mixture_of_other_formulas": [{"formula": "Mn6Cr9S20", "space_group": "R-3m", "share_of_atoms": 0.556, "formation_energy_eV_per_atom": -1.089, "structure_is_by_analogy": true}, {"formula": "Mn3Cr9S16", "space_group": "R3m", "share_of_atoms": 0.444, "formation_energy_eV_per_atom": -1.073, "structure_is_by_analogy": true}], "energy_above_that_mixture_meV_per_atom": -26}, "measured": ["Measured at an unlisted temperature: a = 10.110 Å (Raccah et al., Journal of Applied Physics, 1966; COD 9012044). The relaxed volume is 0.2% smaller. In the measured cell, the relaxed fractional coordinates put every atom within 0.01 Å of its measured place.", "The measured magnetic order is ferrimagnetic, in a Yafet-Kittel pattern, at low temperature (quoted by Miyata et al., arXiv:1911.12103, 2019).", "The measured net moment is about 1.23 μB per formula unit, in a non-collinear structure of the Yafet–Kittel type, at 1.8 K, by SQUID magnetometry, on a single crystal (Tsurkan et al., Physical Review B, 2003).", "The measured ordered moment of its Cr atoms is 3 μB, at 4.2 K, by neutron diffraction (Menyuk et al., Journal of Applied Physics, 1965).", "The measured ordered moment of its Mn atoms is 4.7 μB, at 4.2 K, by neutron diffraction (Menyuk et al., Journal of Applied Physics, 1965).", "The measured Curie temperature is about 65 K, on a single crystal (quoted by Yamamoto et al., arXiv:2008.13285, 2020).", "A real order can be non-collinear, or repeat over a longer distance than any of the few arrangements that are calculated.", "A measured moment includes the orbital part, which a calculation without spin–orbit coupling leaves out.", "An ordered moment that is measured by neutrons includes the orbital part, and in an antiferromagnet is lowered by zero-point fluctuations of the spins, while a calculated one is the spin within a sphere.", "Measured: net moment 0.176 μB/atom (roughly, in a non-collinear structure of the Yafet–Kittel type, at 1.8 K, by SQUID magnetometry, on a single crystal).", "Measured: saturation moment per atom 0.186 μB (spinel, low temperature, canted Mn sublattice).", "Measured: volume 18.45 Å³/atom (diffraction)."], "structure": {"origin_choice": 2, "cell": {"a": 10.104}, "sites": [["Mn", "8a", 0.125, 0.125, 0.125], ["Cr", "16d", 0.5, 0.5, 0.5], ["S", "32e", 0.2612, 0.2612, 0.2612]], "relaxed_in": "r²SCAN", "before_relaxation": {"source": "a measured one from the Crystallography Open Database", "space_group": "Fd-3m", "origin_choice": 2, "cell": {"a": 10.11}, "sites": [["Mn", "8a", 0.125, 0.125, 0.125], ["Cr", "16d", 0.5, 0.5, 0.5], ["S", "32e", 0.2613, 0.2613, 0.2613]]}}, "notes_on_the_results": {"notes": ["Through its 4 S, Mn shares corners with 12 Cr. Through its 6 S, Cr shares edges with 6 Cr, and corners with 6 Mn.", "The formation energy is relative to antiferromagnetic δ-Mn (lower in r²SCAN than its usual form), antiferromagnetic bcc Cr and orthorhombic S₈.", "Another structure of this formula, one from the Materials Project in space group C2/m, lies 32 meV per atom above the crystal.", "The relaxed crystal is itself among the listed phases, one from the Materials Project, and the Materials Project or the COD lists a sample in its space group.", "The band gap runs from the top of the valence bands at Γ in the minority spin to the bottom of the conduction bands at X in the other. The least direct gap within one spin lies at X.", "Without a U, the gap in r²SCAN of a compound with moments on an open d shell can be several times too narrow."]}, "run_times": {"relaxation_and_ground_state": ["r²SCAN single point, 11 runs (14 atoms, spin-polarised): from 7 s (4×4×4 k-mesh, light settings) to 26 s (6×6×6 k-mesh) on 4 vCPUs (AMD EPYC), summing to 2.2 min.", "r²SCAN relaxation (14 atoms, 4×4×4 k-mesh, spin-polarised, 5 steps): 11 s on 4 vCPUs (AMD EPYC).", "r²SCAN relaxation (14 atoms, 4×4×4 k-mesh, spin-polarised, 4 steps): 6 s on 16 vCPUs (AMD EPYC).", "r²SCAN single point with band energies, 2 runs (14 atoms, 6×6×6 k-mesh, spin-polarised): 13 s (bands at 21 k-points) and 18 s (bands at 15 k-points) on 16 vCPUs (AMD EPYC).", "Together these used 19 vCPU-minutes."]}}